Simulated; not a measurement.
{"formula": "YTaO4", "space_group": "P2/c", "property": "point defect", "of": {"defect": "interstitial Ta"}, "method": {"name": "r²SCAN supercell at one k-point, searched from several starting structures in PBEsol, relaxed in VASP, given its energies by single points in our DFT code, corrected for its size, and set against HSE06's band edges", "program": "VASP 6.6.1 for the supercells' structures, with our DFT code for their energies, our DFT code for the band edges and the permittivity, and pydefect 0.10.1 for the correction", "known_error": "This sort of defect wasn't checked systematically, but donors' levels deeper than 0.1 eV were 0.4 eV from measured ones on average, and anion vacancies' 0.6 eV; formation energies were 0.5 eV off for Schottky and Frenkel pairs, nearly all in halides, and a like calculation of neutral oxygen vacancies was 0.8 eV off. All those tests but the oxygen vacancies' had VASP's energies for the supercells, and not our DFT code's. The cells weren't relaxed again in our DFT code, which would usually change the energies only slightly. A capture's relaxation and emission peak are more sensitive to that."}, "notes": ["Charges from +5 to −1 were calculated, in a supercell of 72 atoms whose images lie 9.5 Å apart. There, at one mean-value k-point, away from Γ, VASP relaxed 17 defect structures with PBEsol, and then, with r²SCAN, the best at each charge that the defect held. A relaxation stops, often at its first step in the second functional, once it is predicted to gain under 4 meV more in the first or 8 meV in the second, and that gain is counted. One that runs out of steps may have up to 50 meV left. The size correction (after Kumagai and Oba) uses a static permittivity of 13 to 21 by axis.", "The remaining notes are on the crystal's structure and ground state.", "In a wide-gap oxide of Ti, V, Nb, Ta, Mo or W, the gap in r²SCAN is typically 0 to 15% below the measured edge of absorption, by our tests."], "caution": "Some of these results are doubtful; see the notes after them.", "structure": {"cell": {"a": 5.115, "b": 5.459, "c": 5.305, "beta": 96.46}, "sites": [["Y", "2e", 0, 0.234, 0.25], ["Ta", "2f", 0.5, 0.6947, 0.25], ["O", "4g", 0.2512, 0.0841, 0.5994], ["O", "4g", 0.2683, 0.4367, 0.9925]], "relaxed_in": "r²SCAN", "starting_structure": "a measured one from the Crystallography Open Database"}, "values": {"host_band_gap_eV": 5.67, "stable_charges": [5, 4, 3, 2, 1, 0, -1], "transition_levels": [{"charges": "+5/+4", "above_valence_band_eV": 2.68, "below_conduction_band_eV": 3.0}, {"charges": "+4/+3", "above_valence_band_eV": 3.02, "below_conduction_band_eV": 2.66}, {"charges": "+3/+2", "above_valence_band_eV": 3.24, "below_conduction_band_eV": 2.44}, {"charges": "+2/+1", "above_valence_band_eV": 3.63, "below_conduction_band_eV": 2.04}, {"charges": "+1/0", "above_valence_band_eV": 4.48, "below_conduction_band_eV": 1.19}, {"charges": "0/-1", "above_valence_band_eV": 4.76, "below_conduction_band_eV": 0.92}], "formation_energy_with_fermi_level_at_valence_band_top_eV": {"+5": -12.23, "+4": -9.55, "+3": -6.53, "+2": -3.3, "+1": 0.33, "0": 4.81, "-1": 9.57}, "formation_energy_with_fermi_level_in_mid_gap_eV": 1.8, "growth_for_these_energies": {"favours_the_defect": "most", "chemical_potentials_from_elements_at_0_K_eV": {"Ta": 0.0}, "in_equilibrium_with": ["elemental Ta"]}, "opposite_growth": {"chemical_potentials_from_elements_at_0_K_eV": {"Ta": -8.88}, "in_equilibrium_with": ["O₂ gas at 1000 K and 1 bar", "solid Y₃TaO₇ from the Materials Project"], "adds_to_formation_energy_eV": 8.88}, "unpaired_electrons": {"+5": 0, "+4": 1, "+3": 0, "+2": 1, "+1": 0, "0": 1, "-1": 0}, "capture_of_a_carrier": {"charge_before": 5, "captures": "electron", "zero_phonon_line_eV": 3.0, "relaxation_energy_eV": 0.96, "mean_phonon_energy_meV": 60, "huang_rhys_factor": 16.0, "classical_barrier_to_nonradiative_capture_eV": 1.08, "emission_peak_if_radiative_eV": 2.04, "emission_width_at_300_K_eV": 0.62}}, "ground_state": {"method": "r²SCAN", "program": "our DFT code", "energy_above_hull_meV_per_atom": 0, "magnetic_order": "none"}, "notes_on_the_results": {"notes": ["Aligned by the mean electrostatic potential, HSE06's valence-band top lies 0.73 eV below r²SCAN's, and its conduction-band bottom 0.38 eV above r²SCAN's, whose gap is 4.56 eV with the supercell's settings. These values leave out spin–orbit coupling, which narrows the ground state's gap by 0.03 eV. Unless it is said below, a deep level stays put while those edges move, so its depth changes by that edge's shift.", "The formation energies and levels are from single points in our DFT code with r²SCAN, at the same k-point, on the structures that VASP relaxed: the perfect cell's and the defect's at charges of +5, +4, +3, +2, +1, 0 and −1. The elements' energies are our DFT code's too, as the chemical potentials are. The structures, the spins, the orbitals that decide which states count and the relaxation that follows a capture are VASP's. So are r²SCAN's own gap and band edges above, and the energy by which the perfect crystal traps a carrier, which therefore compares only roughly with the energies here.", "At a charge of +3, it has 6 O at 1.99 to 2.25 Å. At a charge of +2, with one unpaired electron and 51% of the atoms' spin on one Ta, it has 7 O at 2.07 to 2.34 Å. At a charge of +4, with one unpaired electron and 80% of the atoms' spin on two Ta, it has 6 O at 1.91 to 2.15 Å. At a charge of +1, it has 7 O at 2.10 to 2.38 Å. At a charge of +5, it has 6 O at 1.91 to 2.00 Å.", "At a charge of +5 the defect can capture an electron from the conduction-band bottom, which frees 3.00 eV. The atoms then move, and give 0.96 eV to phonons, so the emission peaks at 2.04 eV. Of that relaxation, 0.37 eV is the correction for the cell's size, mostly for the ions' polarisation beyond it. The motion and its forces are only those within the cell. By the forces that set off that motion, the phonons' mean energy is 60 meV, and so the Huang–Rhys factor is 16. That makes the band 0.56 eV wide at half its height in the cold, and 0.62 eV at 300 K. The two states' parabolas cross 1.1 eV up, which is the classical barrier to capture without light. Any error in HSE06's gap passes into these energies. Stiff modes rule the phonons' mean energy, so the Huang–Rhys factor is a lower bound. The electron is taken from its band's edge, though by this method it first traps itself in this crystal, by 0.49 eV, which would lower the zero-phonon line by as much. In our tests in GaN, this method's emission peaks were 0.15 to 0.9 eV too low.", "Where Ta has a partly filled d or f shell, its levels are less sure, since r²SCAN misplaces such a shell. At a charge of +5 the correction for the cell's size is 4.0 eV. It takes the charge as a point, and hasn't been tested here at so high a charge, so what rests on that state is less sure than usual.", "O₂ is taken as no richer than at 1000 K and 1 bar, and all else is at 0 K. With the Fermi level less than 2.45 eV above the valence-band top its energy is below zero, so it would form until it had pushed the Fermi level back.", "The size correction reaches 4.0 eV, so the energy at a charge of +5, +4 and +3 is less sure. The charge +3 is stable by only 0.11 eV, which is within this method's error, so it may not be stable at all. Its structure at a charge of 0 and −1 isn't described here, and may differ by bonds that are broken or made. Each charge's spin was chosen in PBEsol, at a k-point that splits degenerate levels, so a higher one may be the true one. Only its likeliest places were calculated, so a lower one may have been missed. Only the nearest neighbours are listed, so longer bonds may be left out. In such a compound of Ta, HSE06's gap may be too wide as well as too narrow, and the levels' depths err with it. The edges' error also passes into the formation energies of charged states, and of those with a shallow or localised carrier."]}, "run_times": {"this_property": ["Our DFT code, r²SCAN single point, 9 runs: from 7 s (12 atoms, 72 k-points) to 53 s (73 atoms, 1 k-point, spin-polarised) on 4 vCPUs, summing to 4.5 min.", "Our DFT code, HSE06 single point with band energies (12 atoms, 40 k-points, bands at 4 k-points): 84 s on 16 vCPUs (Intel Xeon).", "Our DFT code, r²SCAN single point with band energies (12 atoms, 126 k-points, bands at 4 k-points): 8 s on 4 vCPUs (AMD EPYC).", "Our DFT code, r²SCAN DFPT Γ-point phonons, permittivity and Born charges with their ground state (12 atoms, 72 k-points, further k-points of its own for the field's response): 16 s on 16 vCPUs (AMD EPYC).", "pydefect, finite-size charge corrections, 25 runs: 2 to 3 s each on 4 vCPUs, summing to 62 s.", "Its runs, timed or not, include those on the perfect crystal, and any on an element, but not those behind its hull of competing phases."]}}